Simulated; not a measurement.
{"series": "A molecule parts over two of the surface's atoms (the etchant: HX; the proton's relay: none; the surface: bare wurtzite ZnO(10-10); the earlier steps: 1 × HX on one O; the atoms to which its halves are drawn: Zn and OH)", "what_changes": "the halogen X", "about": "These values are gathered from the members' own records, and the series may have further members that aren't given here. A pair of members is compared in the methods that have both. The methods disagree on it if two put it in opposite orders, each by more than any stated margin, and it's otherwise too close to tell if one is within that margin. Signs are counted likewise. A percentage is null where the mean size is within the margin. Agreement between methods doesn't show that they're right.", "quantities": [{"quantity": "the reaction energy, in eV", "methods_and_checks": ["Plane-wave PAW DFT on slabs in VASP 6.6.1, with no zero-point terms. A learned potential proposed the structures, r²SCAN+rVV10 converged them, and any other method is a single point on those. This sort of step hasn't been checked against measurements. Where 17 saddles from the same search were set against experiments, mostly for small molecules on silicon and metals, r²SCAN+rVV10's energy from the gas was off by 0.38 eV on average (70% of their mean size), and too low in 16. These checks, and any counts of repeated searches, are from calculations in our DFT code, another code. The quickest 26 of 28 steps that were searched afresh in both codes had the same sort of outcome, though in one a search found only a part of the path. Their r²SCAN+rVV10 barriers and other energies differed by a mean 0.018 eV (under 2%), and by at most 0.05 eV but for two reaction energies (0.13 and 0.28 eV), whose searches probably found different products. The other 2 weren't compared. RPBE has no dispersion term, so can put a state that dispersion binds, as it does a large adsorbed molecule, far too high. The methods' agreement is therefore also counted without it."], "members": [{"member": "F", "r²SCAN+rVV10": -0.17, "HSE06-D3(BJ)": -0.07, "rev-vdW-DF2": -0.08, "RPBE": -0.29}, {"member": "Cl", "r²SCAN+rVV10": -0.3, "HSE06-D3(BJ)": -0.42, "rev-vdW-DF2": -0.28, "RPBE": -0.21}, {"member": "Br", "r²SCAN+rVV10": -0.35, "HSE06-D3(BJ)": -0.56, "rev-vdW-DF2": -0.35, "RPBE": -0.23}], "agreement": {"margin": 0.03, "all methods but RPBE": {"on_each_member's_sign": {"agree": 3, "disagree": 0}, "on_each_pair's_order": {"agree": 3, "disagree": 0}}, "all methods": {"on_each_member's_sign": {"agree": 3, "disagree": 0}, "on_each_pair's_order": {"agree": 0, "disagree": 2, "too_close_to_tell": 1}}, "HSE06-D3(BJ) against r²SCAN+rVV10": {"on_each_member's_sign": {"agree": 3, "disagree": 0}, "on_each_pair's_order": {"agree": 3, "disagree": 0}, "mean_difference": -0.0767, "mean_absolute_difference_as_percent_of_the_mean_size": 52.4, "mean_absolute_difference_in_changes_between_members_as_percent_of_their_mean_size": 172.2}, "rev-vdW-DF2 against r²SCAN+rVV10": {"on_each_member's_sign": {"agree": 3, "disagree": 0}, "on_each_pair's_order": {"agree": 3, "disagree": 0}, "mean_difference": 0.0367, "mean_absolute_difference_as_percent_of_the_mean_size": 13.4, "mean_absolute_difference_in_changes_between_members_as_percent_of_their_mean_size": 50.0}, "RPBE against r²SCAN+rVV10": {"on_each_member's_sign": {"agree": 3, "disagree": 0}, "on_each_pair's_order": {"agree": 0, "disagree": 2, "too_close_to_tell": 1}, "mean_difference": 0.03, "mean_absolute_difference_as_percent_of_the_mean_size": 40.2, "mean_absolute_difference_in_changes_between_members_as_percent_of_their_mean_size": 133.3}}}]}